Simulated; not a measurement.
{"formula": "Ba6P3N", "space_group": "R-3", "property": "spin–orbit splittings at the band edges", "method": {"name": "r²SCAN with spin–orbit coupling", "program": "dft", "known_error": "In our tests on 11 semiconductors with no atom heavier than tellurium, r²SCAN's split-off energies were typically 5% under the measured ones (in Carrier and Wei, arXiv:cond-mat/0403409), while its gaps are usually too narrow, and its spin splittings have had only one test against measurement (Sakano et al., arXiv:1205.3005)."}, "notes": ["The bands, and so the gap, were made self-consistent with spin–orbit coupling, with no atom moved.", "The crystal has an inversion, which with time reversal keeps every level twofold, so no band's spins are split.", "Coordinates of k are in the reciprocal axes of the conventional cell."], "caution": "The crystal's structure or ground state is in some doubt; see the notes after the results.", "values": {"r²SCAN_gap_without_the_coupling_eV": 0.98, "r²SCAN_gap_with_the_coupling_eV": 0.96, "valence_top_at": "zone-boundary point k = (0.5, 0.5, 0)", "conduction_bottom_at": "Γ", "valence_spin_splitting_meV": 0, "valence_spin_splitting_coefficient_α_eV_Å": 0, "conduction_spin_splitting_meV": 0, "conduction_spin_splitting_coefficient_α_eV_Å": 0}, "structure": {"cell": {"a": 13.417, "c": 13.968}, "sites": [["Ba", "18f", 0.0356, 0.1983, 0.3981], ["Ba", "18f", 0.0354, 0.1927, 0.902], ["P", "18f", 0.0531, 0.2714, 0.1773], ["N", "3a", 0, 0, 0], ["N", "3b", 0, 0, 0.5]], "relaxed_in": "r²SCAN+rVV10", "starting_structure": "a calculated one from the Alexandria database"}, "ground_state": {"method": "r²SCAN+rVV10", "program": "dft", "energy_above_hull_meV_per_atom": 70, "magnetic_order": "none"}, "notes_on_the_results": {"notes": ["Without the coupling, neither edge is a threefold level that lies clear of the other bands, so no split-off energy is given.", "The remaining notes are on the crystal's structure and ground state.", "At its size, the gap in r²SCAN+rVV10 is typically 20 to 40% too narrow, by our tests, and can be under half the real one."]}, "run_times": {"this_property": ["r²SCAN single point (20 atoms, 3×3×3 k-mesh): 15 s on 4 vCPUs (AMD EPYC).", "r²SCAN single point (20 atoms, 54 k-points): 11 s on 16 vCPUs (AMD EPYC).", "r²SCAN single point with band energies, 2 runs (20 atoms, 54 k-points): 14 s (bands at 17 k-points) and 18 s (bands at 33 k-points) on 16 vCPUs (AMD EPYC).", "r²SCAN+SOC single point with band energies (20 atoms, 3×3×3 k-mesh, with a search for the band edges over many further k-points): 29 s on 16 vCPUs (AMD EPYC).", "Together these used 20 vCPU-minutes."]}}